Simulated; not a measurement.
{"formula": "CsRbSn2Bi2", "space_group": "P3m1", "property": "effective masses", "method": {"name": "r²SCAN+rVV10 without spin–orbit coupling or phonons, as the bare bands' conductivity masses, averaged over each edge's carriers at 300 K", "program": "The DFT code and BoltzTraP2 26.3.1", "known_error": "In our tests against HSE06 with spin–orbit coupling, r²SCAN's mean masses were 8% off for the electrons of 12 semiconductors and 13% off for the holes of nine, which were mostly too light."}, "notes": ["A carrier's mass is the harmonic mean over directions.", "The distance to the next band is the least at one k-point, among the states within 0.1 eV of the edge.", "Spin–orbit coupling on its heavy atoms can change the masses markedly.", "Coordinates of k are in the reciprocal axes of the conventional cell.", "The remaining notes are on the crystal's structure and ground state.", "The ground state's two gaps alone don't show whether spin–orbit coupling has inverted the bands.", "Without spin–orbit coupling, the gap in r²SCAN+rVV10 of a compound of Pb, Bi or Po can be far wider than the real one, as it is in PbTe and Bi₂Te₃."], "caution": "Some of these results are doubtful; see the notes after them.", "values": {"electron_mass_mₑ": 0.22, "electron_masses_by_direction_mₑ": {"in the ab plane": 0.26, "along c": 0.18}, "electron_density_of_states_mass_mₑ": 0.37, "effective_density_of_conduction_states_at_300_K_per_cm3": 5.6e+18, "conduction_bottom_at": "Γ", "distance_to_the_next_conduction_band_eV": 0.3, "hole_mass_mₑ": 0.19, "hole_masses_by_direction_mₑ": {"in the ab plane": 0.27, "along c": 0.12}, "hole_density_of_states_mass_mₑ": 0.65, "effective_density_of_valence_states_at_300_K_per_cm3": 1.3e+19, "valence_top_at": "near k = (0.05, 0.03, 0)", "distance_to_the_next_valence_band_eV": 0.59}, "structure": {"cell": {"a": 4.553, "c": 13.837}, "sites": [["Cs", "1a", 0, 0, 0], ["Rb", "1b", "1/3", "2/3", 0.4998], ["Sn", "1c", "2/3", "1/3", 0.3062], ["Sn", "1c", "2/3", "1/3", 0.7926], ["Bi", "1a", 0, 0, 0.6884], ["Bi", "1b", "1/3", "2/3", 0.2019]], "relaxed_in": "r²SCAN+rVV10", "starting_structure": "a calculated one from the Open Quantum Materials Database"}, "ground_state": {"method": "r²SCAN+rVV10", "program": "dft", "energy_above_hull_meV_per_atom": 6, "magnetic_order": "none"}, "notes_on_the_results": {"notes": ["Spin–orbit coupling may invert these bands, which would make these masses false."]}, "run_times": {"this_property": ["r²SCAN+rVV10 single point with band energies, 2 runs (6 atoms, 144 k-points): 17 s (bands at 1 k-point) and 26 s (bands at 27 k-points) on 4 vCPUs (Intel Xeon).", "r²SCAN+rVV10 single point with band energies, 5 runs (6 atoms, 144 k-points): from 6 s (bands at 121 k-points) to 12 s (bands at 320 k-points) on 16 vCPUs, summing to 44 s.", "BoltzTraP2, band interpolation and Boltzmann transport (6 atoms, 3 bands, 610 irreducible k-points): 19 s on 4 vCPUs (AMD EPYC).", "Together these used 16 vCPU-minutes."]}}